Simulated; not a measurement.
{"formula": "Y2CoAl", "space_group": "P4/mmm", "property": "optical response and colour of a metal", "method": {"name": "r²SCAN", "program": "dft", "known_error": "In our tests on 21 metals, its reflectance near 633 nm missed the measured one by 4 percentage points in the median, but by 19 to 28 in copper, TiN and AuAl₂, and in an earlier test by 38 in VN."}, "notes": ["The spectrum is that of independent particles, without local fields or spin–orbit coupling. The free electrons' damping isn't calculated, but taken as 0.1 eV. The transitions between bands are smeared by 0.1 eV, and their lifetimes, which would smooth peaks and dips, are left out.", "A reflectance is a flat surface's at normal incidence, and the colour is that of its mirror reflection in daylight. They and ε are means over polarisations. The film is free-standing and has that mean ε, and the sunlight is AM1.5G. The sphere is far smaller than the wavelength, and a value for a range is a mean over photon energy.", "These are the figures of the magnetic order that is given, and can change much with that order. The plasma energy and colour can be far off if the moments are false.", "The lowest plasmon is taken as the first energy at which ε₁ rises through zero with an ε₂ under 2, or under 5 if that zero is sharp. The strongest peak of energy loss can lie far higher. Over 8 eV ε₁ often grazes zero, so the plasmon can be many eV wide, and another zero could have counted. Its energy hasn't been tested against measurement.", "The remaining notes are on the crystal's structure and ground state.", "r²SCAN puts the magnetic metals Cr, Fe and Co too low in energy beside many of their compounds, so one that has been made can seem unstable, most of all where that element is among its competing phases.", "r²SCAN can give a metal moments that are too large, or that the real one lacks, and can choose the wrong order."], "structure": {"cell": {"a": 3.485, "c": 7.167}, "sites": [["Y", "2g", 0, 0, 0.2297], ["Co", "1c", 0.5, 0.5, 0], ["Al", "1d", 0.5, 0.5, 0.5]], "relaxed_in": "r²SCAN", "starting_structure": "a calculated one from the Alexandria database"}, "values": {"unscreened_plasma_energy_of_free_electrons_eV": 3.33, "least_unscreened_plasma_energy_over_polarisations_eV": 1.56, "polarisation_of_plasmon_and_onset": "across c", "lowest_plasmon_eV": 13.01, "interband_onset_eV": null, "reflectance_percent": {"450 nm": 52, "550 nm": 49, "633 nm": 50, "650 nm": 50}, "permittivity_at_633_nm": {"ε1": 7.7, "ε2": 21}, "interband_ε2": {"0.5 eV": 23, "0.75 eV": 39, "1 eV": 24, "1.25 eV": 14, "1.5 eV": 16, "2 eV": 21, "3 eV": 17, "5 eV": 7.0}, "colour_CIELAB": {"L*": 76, "a*": 2, "b*": -1, "C*": 2}, "sunlight_absorbed_by_an_opaque_piece_percent": 48, "daylight_through_a_10_nm_film_percent": 23, "width_of_hyperbolic_range_eV": 0.09, "absorption_of_a_small_sphere_in_water_um2_per_um3": {"400 to 700 nm": 12, "700 to 1350 nm": 6.3}, "mean_interband_ε2_from_800_to_2500_nm": 24}, "ground_state": {"method": "r²SCAN", "program": "dft", "energy_above_hull_meV_per_atom": 3, "magnetic_order": "antiferromagnetic"}, "notes_on_the_results": {"notes": ["The free electrons' plasma energy is 3.33 eV (3.9 across c and 1.6 along c). The plasmon is given for light polarised across c, where the crystal conducts best. That polarisation's ε₁ first rises through zero at 1.22 eV, but with an ε₂ of 9.4 that is too damped to count as a plasmon. The lowest zero that is sharp, or has little loss, is the plasmon at 13.01 eV.", "Up to 8 eV, the mean ε₂ of the transitions between bands has local peaks of 40 at 0.8 eV and 21 at 2.0 eV. For light polarised across c, the ε₂ of the transitions between bands is already over 1 at 0.3 eV, the lowest energy that is looked at, so no onset is given. A clear window, in which it stays under 1 just above the plasmon, is looked for only where the plasmon lies under 5 eV.", "Between 0.5 and 5 eV, a small sphere of it in water absorbs with its most prominent peak at 1.20 eV, where its cross-section for each volume is 9.8 μm² per μm³ and ε is −1.2 + 9.6i for the polarisation that absorbs most. By 5 eV that cross-section has risen further, to 75. The sphere's plasmon needs ε₁ near −3.5 and a small ε₂.", "From 0.38 eV to 0.47 eV the crystal is hyperbolic: ε₁ is negative for one polarisation and positive for another, and in both larger in size than ε₂. The loss matters least at 0.45 eV, where ε is −39 + 32i across c and 40 + 34i along c. Its lower end is set by the positive ε₁, and just beyond it ε is 34 + 35i along c. Its upper end is set by the negative ε₁, and just beyond it ε is −30 + 31i across c."]}, "run_times": {"this_property": ["r²SCAN single point with independent-particle optics (8 atoms, 1,176 k-points, 588-point k-mesh for the optics, 124 bands, k·p interpolation between the k-points, spin-polarised): 57 s on 16 vCPUs (AMD EPYC)."]}}